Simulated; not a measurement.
{"formula": "Zn4SeS3", "space_group": "P-43m", "property": "a dopant's or impurity's charge states, levels and formation energy", "of": {"defect": "interstitial Pd"}, "series": ["Guests between the atoms in Zn4SeS3 (P-43m)", "Pd between the atoms in different crystals"], "results": {"r²SCAN": {"method": {"name": "r²SCAN supercell at one k-point, searched from several starting structures in PBEsol, corrected for its size, and set against HSE06's band edges, with the energies of the states that are stable or nearly so from a larger supercell of 96 atoms", "program": "VASP 6.6.1 for the supercells and the alignment of the band edges, and our DFT code for the host's permittivities, gap in HSE06 and competing phases, with our own scripts for the search, the relaxations and the size correction", "known_error": "As it's run here, against 10 measured levels of interstitials (all in Si or Ge), this method was 0.08 eV off on average, or 7% of the gap (18% at worst), where guessing mid-gap is 27% off. Any that it didn't find in the gap (2) count as at its edge. That passed our mark. As it's run here, against 33 measured levels of 4d and 5d metals on a site (21 in Si or Ge), this method was 0.18 eV off on average, or 14% of the gap (35% at worst), and mostly too high, where guessing mid-gap is 26% off. Any that it didn't find in the gap (5) count as at its edge. That passed our mark. The tests of the method as it's run here weren't blind: the calculation, and our rules for which values count, were refined after results on those cases had been seen, though nothing was fitted to them. Formation energies were checked only for 8 interstitial 3d metals in Si, and were 0.43 eV (16%) from measured ones on average, and mostly too low.", "formation_energies": "They are VASP's, all lowered by 0.04 eV, which is our DFT code's difference from it on single points at a charge of 0, each with its own elements. That is because VASP's PAW files here are lighter."}, "values": {"host_band_gap_in_HSE06_eV": 3.03, "stable_charges": [2, 1, 0], "transition_levels": [{"charges": "+2/+1", "above_valence_band_eV": 0.28, "below_conduction_band_eV": 2.75}, {"charges": "+1/0", "above_valence_band_eV": 0.94, "below_conduction_band_eV": 2.09}], "formation_energy_with_fermi_level_at_valence_band_top_eV": {"+3": 1.27, "+2": 0.72, "+1": 1.0, "0": 1.94, "-1": 5.69, "-2": 8.97}, "formation_energy_with_fermi_level_in_mid_gap_eV": 1.94, "growth_for_these_energies": {"favours_the_defect": "most", "chemical_potentials_from_elements_at_0_K_eV": {"Pd": -0.17}, "in_equilibrium_with": ["the phases into which the crystal would decompose, in its place", "solid PdSe from the Materials Project", "solid Pd₂Zn from the Materials Project", "solid ZnSe from the Materials Project"]}, "unpaired_electrons": {"+2": null, "+1": 1, "0": 0}, "capture_of_a_carrier": {"charge_before": 1, "captures": "electron", "zero_phonon_line_eV": 2.09, "relaxation_energy_eV": 0.69, "mean_phonon_energy_meV": null, "huang_rhys_factor": null, "classical_barrier_to_nonradiative_capture_eV": null, "emission_peak_if_radiative_eV": 1.4, "emission_width_at_300_K_eV": null}}, "bader_charges": {"method": "Bader's partition of r²SCAN's density in our DFT code, on VASP's structures and spins, in units of e. They are usually much smaller than formal charges.", "by_the_cell's_charge": {"+2": {"guest": 0.36, "nearest_neighbours": [{"element": "Zn", "count": 4, "mean_charge": 0.95, "in_the_perfect_crystal": 0.93}, {"element": "Se", "count": 2, "mean_charge": -0.74, "in_the_perfect_crystal": -0.84}, {"element": "S", "count": 4, "mean_charge": -0.88, "in_the_perfect_crystal": -0.97}]}, "+1": {"guest": 0.17, "nearest_neighbours": [{"element": "Zn", "count": 4, "mean_charge": 0.94, "in_the_perfect_crystal": 0.93}, {"element": "Se", "count": 2, "mean_charge": -0.77, "in_the_perfect_crystal": -0.84}, {"element": "S", "count": 4, "mean_charge": -0.92, "in_the_perfect_crystal": -0.97}]}, "0": {"guest": -0.13, "nearest_neighbours": [{"element": "Zn", "count": 6, "mean_charge": 0.92, "in_the_perfect_crystal": 0.93}, {"element": "Se", "count": 1, "mean_charge": -0.83, "in_the_perfect_crystal": -0.84}, {"element": "S", "count": 3, "mean_charge": -0.94, "in_the_perfect_crystal": -0.97}]}}}, "second_code": {"method": "Our DFT code repeated the stable states in r²SCAN as single points on VASP's structures and spins, with its own PAW files and its own energies of the elements. It then searched each for a lower electronic state, with the spin free and the atoms held. The structures, the band edges, any change in a larger supercell and any hydrogen-like estimate are taken from the first calculation, so those aren't checked.", "levels_above_valence_band": {"(+2/+1)": {"VASP_eV": 0.28, "dft_eV": 0.28, "difference_as_percent_of_the_gap": 0.0}, "(+1/0)": {"VASP_eV": 0.94, "dft_eV": 0.96, "difference_as_percent_of_the_gap": 0.5}}, "formation_energy_from_the_elements_in_mid_gap": {"VASP_eV": 1.81, "dft_eV": 1.77, "difference_as_percent": -2.3}, "search_by_charge": {"+2": "It found no state more than 0.05 eV lower.", "+1": "It found no state more than 0.05 eV lower.", "0": "It found no state more than 0.05 eV lower."}}, "g0w0": {"method": "Our DFT code ran G₀W₀ from r²SCAN, without spin–orbit coupling, on the host's own cell, with a k-mesh of 3×3×3, and on the defect's closed shells, with the supercell's 48 sites and one k-point. A closed shell's quasiparticle gives the level with the atoms held, and our own code corrects that for the cell's size, taking its charge as a point. VASP's energy of the relaxation that follows is added where an electron leaves, and subtracted where one arrives. A level that takes several electrons at once is the mean of its steps. These levels weren't converged in the cell's size or checked against measurements, and a d or f level can depend strongly on the functional from which G₀W₀ starts.", "host's_gap_eV": 3.4, "levels": {"(+1/0)": {"r²SCAN's_level_as_percent_of_HSE06's_gap": 31, "G₀W₀'s_level_above_its_valence_band_eV": 1.12, "as_percent_of_its_gap": 33, "steps": [{"from_charge": 0, "to_charge": 1, "G₀W₀'s_level_with_the_atoms_held_eV": 0.44, "r²SCAN's_relaxation_energy_eV": 0.67, "change_in_a_larger_supercell_eV": 0.01}]}}}}, "HSE06": {"method": {"name": "HSE06 supercell at one k-point, with the atoms relaxed from where r²SCAN left them after a search in PBEsol, and corrected for its size, with r²SCAN's changes of energy in a larger supercell of 96 atoms", "program": "Our DFT code, after the semilocal runs in VASP 6.6.1, with our own scripts for the search, the relaxations and the size correction", "known_error": "As it's run here, against 9 measured levels of interstitials (all in Si or Ge), this method was 0.13 eV off on average, or 12% of the gap (28% at worst), where guessing mid-gap is 26% off. Any that it didn't find in the gap (2) count as at its edge. That missed our pass mark, since it lacked over a fifth of the levels. It gave no value for 1 more. As it's run here, against 33 measured levels of 4d and 5d metals on a site (21 in Si or Ge), this method was 0.12 eV off on average, or 10% of the gap (32% at worst), and mostly too high, where guessing mid-gap is 26% off. Any that it didn't find in the gap (6) count as at its edge. That passed our mark. The tests of the method as it's run here weren't blind: the calculation, and our rules for which values count, were refined after results on those cases had been seen, though nothing was fitted to them."}, "values": {"host_band_gap_eV": 3.03, "stable_charges": [2, 1, 0], "transition_levels": [{"charges": "+2/+1", "above_valence_band_eV": 0.13, "below_conduction_band_eV": 2.9}, {"charges": "+1/0", "above_valence_band_eV": 0.97, "below_conduction_band_eV": 2.07}], "capture_of_a_carrier": {"charge_before": 1, "captures": "electron", "zero_phonon_line_eV": 2.07, "relaxation_energy_eV": 0.73, "mean_phonon_energy_meV": null, "huang_rhys_factor": null, "classical_barrier_to_nonradiative_capture_eV": null, "emission_peak_if_radiative_eV": 1.34, "emission_width_at_300_K_eV": null}}}, "DD-RSH-CAM": {"method": {"name": "DD-RSH-CAM supercell at one k-point, with the atoms relaxed from where r²SCAN left them after a search in PBEsol, and corrected for its size, with r²SCAN's changes of energy in a larger supercell of 96 atoms", "program": "Our DFT code, after the semilocal runs in VASP 6.6.1, with our own scripts for the search, the relaxations and the size correction", "known_error": "As it's run here, against 9 measured levels of interstitials (all in Si or Ge), this method was 0.23 eV off on average, or 20% of the gap (54% at worst), and mostly too high, where guessing mid-gap is 26% off. Any that it didn't find in the gap (2) count as at its edge. That missed our pass mark, since it lacked over a fifth of the levels. It gave no value for 1 more. As it's run here, against 31 measured levels of 4d and 5d metals on a site (21 in Si or Ge), this method was 0.17 eV off on average, or 13% of the gap (32% at worst), and mostly too high, where guessing mid-gap is 25% off. Any that it didn't find in the gap (6) count as at its edge. That passed our mark. It gave no value for 2 more. The tests of the method as it's run here weren't blind: the calculation, and our rules for which values count, were refined after results on those cases had been seen, though nothing was fitted to them."}, "values": {"host_band_gap_eV": 3.71, "stable_charges": [2, 1, 0], "transition_levels": [{"charges": "+2/+1", "above_valence_band_eV": 0.46, "below_conduction_band_eV": 3.25}, {"charges": "+1/0", "above_valence_band_eV": 1.51, "below_conduction_band_eV": 2.2}], "capture_of_a_carrier": {"charge_before": 1, "captures": "electron", "zero_phonon_line_eV": 2.2, "relaxation_energy_eV": 0.72, "mean_phonon_energy_meV": null, "huang_rhys_factor": null, "classical_barrier_to_nonradiative_capture_eV": null, "emission_peak_if_radiative_eV": 1.48, "emission_width_at_300_K_eV": null}}}}, "agreement": "The functionals r²SCAN, HSE06 and DD-RSH-CAM agree that this defect can turn positive (a donor level), and that it is stable at a charge of +2, +1 and 0. A level counts here however deep it is, and needn't dope the crystal. Of the levels that can be compared, (+1/0) differs most: r²SCAN, HSE06 and DD-RSH-CAM put it 31%, 32% and 41% of the way up their gaps, and differ by 10% of the gap. These results aren't independent: the hybrids start from r²SCAN's structures and spins, or from each other's, and try no other charge, and r²SCAN takes HSE06's band edges.", "formation_energy_from_the_elements_in_mid_gap": {"about": "The guest comes from its element at 0 K, and any atom that it replaces returns to its own, so no compound limits their chemical potentials. The Fermi level is in the middle of HSE06's gap, and each method has its own lowest charge there. The elements have r²SCAN's structures and magnetic orders in each method, but for weak moments and moves worth under 0.05 eV, and any change that r²SCAN found in a larger supercell is added in each. Unless it's noted otherwise, the r²SCAN and rev-vdW-DF2 values are VASP's, shifted by our DFT code's difference from it on single points in r²SCAN. The HSE06 value comes from the same code and supercells as its levels, with no dispersion forces. The rev-vdW-DF2 value comes from single points in VASP on r²SCAN's structures and spins, at each charge within 0.5 eV of the lowest in r²SCAN. HSE06's and rev-vdW-DF2's formation energies haven't been checked against measurements. HSE06's value rests on elemental Pd, and a hybrid is poorly suited to a metal with partly filled d bands.", "r²SCAN": {"program": "VASP, shifted towards our DFT code", "charge": 0, "energy_eV": 1.77}, "HSE06": {"program": "our DFT code", "charge": 0, "energy_eV": 1.45, "by_charge_with_fermi_level_at_valence_band_top_eV": {"+2": 0.36, "+1": 0.49, "0": 1.45}}, "rev-vdW-DF2": {"program": "VASP, shifted towards our DFT code", "charge": 0, "energy_eV": 1.79}, "agreement": {"on_the_sign": "they agree", "spread_eV": 0.34, "spread_as_percent_of_the_mean_size": 20}}, "explaining_quantities": {"about": "These are for the first supercell, and the charges that came out stable, except those whose energy is only an estimate. Each functional relaxes from the last one's structure, and stops once it's predicted to gain under 8 meV more (16 in r²SCAN, after its first step), so distances may be a few hundredths of an Å off its own minimum, or still the last one's. One k-point can split bonds that should be equal, by as much as 6% for a soft centre in a narrow gap, and so a splitting of that size doesn't show a real distortion. A guest's move off its site may be false too. Orbitals are Kohn–Sham ones at the supercell's one k-point, which misses the band edges, and count from that functional's own valence-band top with no correction for the cell's charge, so they aren't transition levels. The nearest atoms needn't all be bonded.", "host_band_edges_on_r²SCAN's_structure_with_the_mean_potentials_aligned": {"r²SCAN": {"valence_band_top_eV": 0.0, "conduction_band_bottom_eV": 2.4}, "HSE06": {"valence_band_top_eV": -0.42, "conduction_band_bottom_eV": 2.62}}, "host_static_permittivity_in_r²SCAN_principal_values": [8.8, 8.8, 8.8], "r²SCAN": {"moments_and_shares": "within VASP's atomic spheres", "by_charge": {"+2": {"is_settled": false, "no_atom_moved_in_this_functional": true, "nearest_atoms_Å": {"Zn": [2.62, 2.62, 2.63, 2.63], "S": [2.67, 2.68, 2.68, 2.72], "Se": [2.73, 2.73]}, "largest_move_of_a_host_atom_Å": 0.25, "the_cell's_moment_μB": 2, "moment_on_the_guest_μB": 0.87, "highest_filled_orbital": {"eV": -0.28, "percent_on_the_guest": 28}, "lowest_empty_orbital": {"eV": 0.35, "percent_on_the_guest": 54}}, "+1": {"nearest_atoms_Å": {"Zn": [2.58, 2.58, 2.58, 2.58], "S": [2.65, 2.67, 2.89, 2.94], "Se": [2.7, 2.7]}, "largest_move_of_a_host_atom_Å": 0.25, "the_cell's_moment_μB": 1, "moment_on_the_guest_μB": 0.54, "highest_filled_orbital": {"eV": 0.29, "percent_on_the_guest": 58}, "lowest_empty_orbital": {"eV": 0.97, "percent_on_the_guest": 61}}, "0": {"nearest_atoms_Å": {"S": [2.47, 2.47, 2.48], "Zn": [2.57, 2.59, 2.59, 2.9, 2.91, 2.93], "Se": [2.74]}, "largest_move_of_a_host_atom_Å": 0.19, "the_cell's_moment_μB": 0, "highest_filled_orbital": {"eV": 0.35, "percent_on_the_guest": 57}, "lowest_empty_orbital": {"eV": 3.39, "percent_on_the_guest": 17}}}}, "HSE06": {"moments_and_shares": "Hirshfeld's and Voronoi's, in our DFT code", "by_charge": {"+2": {"nearest_atoms_Å": {"S": [2.63, 2.65, 2.65, 2.68], "Zn": [2.65, 2.65, 2.66, 2.66], "Se": [2.69, 2.7]}, "largest_move_of_a_host_atom_Å": 0.29, "the_cell's_moment_μB": 2, "moment_on_the_guest_μB": 0.93, "highest_filled_orbital": {"eV": -0.3, "percent_on_the_guest": 17}, "lowest_empty_orbital": {"eV": 1.18, "percent_on_the_guest": 46}}, "+1": {"nearest_atoms_Å": {"Zn": [2.59, 2.59, 2.59, 2.59], "S": [2.63, 2.64, 2.87, 2.92], "Se": [2.68, 2.68]}, "largest_move_of_a_host_atom_Å": 0.25, "the_cell's_moment_μB": 1, "moment_on_the_guest_μB": 0.57, "highest_filled_orbital": {"eV": 0.12, "percent_on_the_guest": 37}, "lowest_empty_orbital": {"eV": 1.93, "percent_on_the_guest": 53}}, "0": {"nearest_atoms_Å": {"S": [2.45, 2.45, 2.46], "Zn": [2.58, 2.6, 2.6, 2.89, 2.9, 2.94], "Se": [2.71]}, "largest_move_of_a_host_atom_Å": 0.17, "the_cell's_moment_μB": 0, "highest_filled_orbital": {"eV": 0.3, "percent_on_the_guest": 40}, "lowest_empty_orbital": {"eV": 4.17, "percent_on_the_guest": 11}}}}, "DD-RSH-CAM": {"moments_and_shares": "Hirshfeld's and Voronoi's, in our DFT code", "by_charge": {"+2": {"nearest_atoms_Å": {"S": [2.63, 2.64, 2.65, 2.66], "Zn": [2.66, 2.66, 2.68, 2.68], "Se": [2.7, 2.7]}, "largest_move_of_a_host_atom_Å": 0.3, "the_cell's_moment_μB": 2, "moment_on_the_guest_μB": 1.05, "highest_filled_orbital": {"eV": -0.42, "percent_on_the_guest": 10}, "lowest_empty_orbital": {"eV": 2.01, "percent_on_the_guest": 45}}, "+1": {"nearest_atoms_Å": {"Zn": [2.6, 2.6, 2.6, 2.6], "S": [2.63, 2.63, 2.85, 2.9], "Se": [2.68, 2.68]}, "largest_move_of_a_host_atom_Å": 0.25, "the_cell's_moment_μB": 1, "moment_on_the_guest_μB": 0.66, "highest_filled_orbital": {"eV": 0.03, "percent_on_the_guest": 30}, "lowest_empty_orbital": {"eV": 3.06, "percent_on_the_guest": 57}}, "0": {"nearest_atoms_Å": {"S": [2.45, 2.45, 2.46], "Zn": [2.58, 2.6, 2.6, 2.89, 2.9, 2.93], "Se": [2.69]}, "largest_move_of_a_host_atom_Å": 0.17, "the_cell's_moment_μB": 0, "highest_filled_orbital": {"eV": 0.26, "percent_on_the_guest": 36}, "lowest_empty_orbital": {"eV": 4.86, "percent_on_the_guest": 10}}}}}, "structure": {"host": {"relaxed_in": "r²SCAN", "relaxed_by": "our DFT code", "cell": {"a": 5.459}, "sites": [["Zn", "4e", 0.2564, 0.2564, 0.2564], ["Se", "1a", 0, 0, 0], ["S", "3c", 0, 0.5, 0.5]], "starting_structure": "an ordered model of a disordered alloy, made by putting other elements into a structure from the Materials Project or the Crystallography Open Database and relaxing it with the learned potential PET-OMat"}, "defect_in_r²SCAN": {"supercell_vectors_Å": [[-5.459, -5.459, 5.459], [-5.459, 5.459, 5.459], [-5.459, 0.0, -10.918]], "the_16_nearest_atoms_from_the_guest_by_charge_Å": {"+2, not settled": [["Zn", -1.46, 1.55, 1.52], ["Zn", 1.46, 1.56, -1.52], ["Zn", -1.5, -1.52, -1.53], ["Zn", 1.5, -1.52, 1.53], ["S", 0.0, -2.67, 0.0], ["S", -0.03, 0.03, -2.68], ["S", 0.03, 0.03, 2.68], ["S", 0.0, 2.72, 0.0], ["Se", 2.73, 0.03, 0.01], ["Se", -2.73, 0.03, 0.0], ["Zn", 1.31, -1.37, -4.06], ["Zn", -1.31, -1.36, 4.06], ["Zn", 1.32, -4.06, -1.39], ["Zn", -1.32, -4.07, 1.41], ["Zn", -1.37, 4.07, -1.42], ["Zn", 1.36, 4.07, 1.43]], "+1": [["Zn", -1.38, 1.65, 1.42], ["Zn", 1.42, -1.61, 1.44], ["Zn", 1.39, 1.64, -1.43], ["Zn", -1.42, -1.6, -1.45], ["S", 0.03, 0.03, 2.65], ["S", -0.03, 0.03, -2.67], ["Se", -2.7, 0.03, -0.01], ["Se", 2.7, 0.03, 0.0], ["S", 0.0, -2.89, -0.01], ["S", 0.0, 2.94, -0.02], ["Zn", -1.29, -1.37, 4.01], ["Zn", 1.28, -1.37, -4.04], ["Zn", 1.36, 1.44, 4.02], ["Zn", -1.37, 1.43, -4.05], ["Zn", -4.13, -1.4, 1.36], ["Zn", 4.13, -1.39, -1.38]], "0": [["S", 1.64, 1.29, 1.32], ["S", -1.32, 1.29, -1.65], ["S", -1.31, -1.66, 1.31], ["Zn", 0.1, 2.57, -0.1], ["Zn", -2.58, -0.13, -0.12], ["Zn", 0.13, -0.13, 2.59], ["Se", 1.57, -1.61, -1.57], ["Zn", 2.89, -0.14, -0.07], ["Zn", 0.07, -0.15, -2.9], ["Zn", 0.09, -2.93, -0.1], ["Zn", -2.49, 2.46, 2.48], ["S", -1.22, 1.19, 3.95], ["S", -1.22, 3.95, 1.21], ["S", -3.96, 1.19, 1.2], ["Se", 1.49, 3.94, -1.5], ["Se", -3.95, -1.54, -1.52]]}}}, "notes": {"on all the methods": ["Charges from +4 to −4 were calculated, in a supercell of 48 atoms whose images lie 9.5 Å apart. There, at one mean-value k-point, away from Γ, VASP relaxed 127 defect structures with PBEsol, and then, with r²SCAN, the best at each charge that the defect held. A relaxation stops, often at its first step in the second functional, once it is predicted to gain under 4 meV more in the first or 8 meV in the second (16 after its first step), and that gain is counted. One that runs out of steps may have up to 50 meV left. The size correction (after Kumagai and Oba) uses a static permittivity of 8.8. Of the structures in PBEsol, 72 began from random places, at charges of +2, +1 and 0. An earlier best structure at each such charge was also relaxed further in PBEsol, towards a tolerance of 0.2 meV. Where PBEsol left other forms near the best there, the lowest few were relaxed in r²SCAN too. Last, eleven in PBEsol began from the best structure of a nearby charge. That stage found no clearly lower state that is counted.", "Only its likeliest places and some random ones were calculated, so a lower one may have been missed.", "A guest that takes a host atom's site, and leaves that atom between the others, can count as this defect too, but the search often misses such forms. The values aren't compared with those of the two as separate defects, which may cost less.", "Only the nearest neighbours are listed, so longer bonds may be left out.", "Every value leaves out spin–orbit coupling, which in r²SCAN narrows the host's gap by 0.05 eV (2%).", "The host was relaxed with its symmetry kept. On a coarser k-mesh that both codes took, VASP's gap with the supercell's PAW files differs from our DFT code's in HSE06 by −0.020 eV (−0.7%), and in DD-RSH-CAM by −0.018 eV (−0.5%).", "DD-RSH-CAM's share of exact exchange comes from the electronic permittivity in r²SCAN, and wasn't made self-consistent. Fitted to the screening in the random-phase approximation on r²SCAN's bands, its inverse range is 1.28 Å⁻¹.", "The search can still miss a lower structure. In 91 settled defects of a random sample, twelve further random starting structures at each charge that they held lowered the least energy at some Fermi level by over 0.1 eV in 11, in r²SCAN's first supercell. The median of those falls was 0.4 eV (17% of the gap), and the largest 1.9 eV. Counting unstable charges too, 27 of 424 states fell by over 0.1 eV. This record's search had one more round than was tested there, and how often that still misses a structure wasn't measured.", "To scale any error here, 0.1 eV is 3.3% of this crystal's gap in HSE06. The tests and other runs of ours that the methods' notes cite mostly used earlier builds of the programs."], "on r²SCAN": ["Aligned by the mean electrostatic potential, HSE06's valence-band top lies 0.42 eV below r²SCAN's, and its conduction-band bottom 0.22 eV above r²SCAN's, whose gap is 2.40 eV with the supercell's settings. Unless it is said below, a deep level stays put while those edges move, so its depth changes by that edge's shift.", "With r²SCAN, VASP also relaxed the states that are stable or nearly so in a larger supercell, of 96 atoms whose images lie 13.4 Å apart, and corrected them likewise. That changed their energies by −0.04 eV at +2, −0.01 eV at +1 and 0.00 eV at 0. The results include those changes, while the structures and the relaxation that follows a capture are the first cell's. Any other charge takes the change of the nearest one that was repeated. Counting from the valence-band top, the first cell alone gave (+2/+1) at 0.25 eV; (+1/0) at 0.93 eV.", "At a charge of +2, with two unpaired electrons and 51% of the atoms' spin on one Pd, it has 4 Zn at 2.62 Å, 4 S at 2.67 to 2.72 Å and 2 Se at 2.73 Å. At a charge of +1, with one unpaired electron and 61% of the atoms' spin on one Pd, it has 4 Zn at 2.58 Å, 4 S at 2.65 to 2.94 Å and 2 Se at 2.70 Å. At a charge of 0, it has 3 S at 2.48 Å, 6 Zn at 2.57 to 2.93 Å and 1 Se at 2.74 Å.", "These energies put the crystal 8 meV per atom above its competing phases of other formulas, which is within the functional's error, so it is taken as level with them, which narrows the chemical potentials' range or fixes them. From its element at 0 K, whatever else that would form, it costs 0.17 eV less.", "At a charge of +1 the defect can capture an electron from the conduction-band bottom, which frees 2.09 eV. The atoms then rearrange, by 25.3 amu^½ Å in mass-weighted distance, and give 0.69 eV to phonons, so the emission peaks at 1.40 eV. Of that relaxation, 0.11 eV is the correction for the cell's size, mostly for the ions' polarisation beyond it. The motion and its forces are only those within the cell. An atom moves by 1.5 Å or more, even to the nearest copy of the final structure. Any error in HSE06's gap passes into these energies. So this capture's relaxation probably includes a step from one well to another, which one pair of parabolas doesn't describe, and no phonon energy, Huang–Rhys factor, barrier or width is given. This isn't the light of a transition within Pd's own d or f shells, which wasn't calculated. In our tests of an earlier version of this method in GaN, emission peaks were 0.15 to 0.9 eV too low, or 4 to 26% of its gap.", "At a charge of −4 at least one starting structure didn't settle, or moved atoms too far out for this cell, and is left out. Where Pd has a partly filled d or f shell, its levels are less sure, since r²SCAN misplaces such a shell. The spin isn't settled, since in the first supercell, with no unpaired electrons the charge of +2 lies only about 0.07 eV higher than with two. That near the valence-band top, and at so high a charge, (+2/+1) may not lie in the gap at all, given the error of the correction for the cell's size.", "With the Fermi level at the valence-band top, the formation energy is 2.29 eV at a charge of +4, 13.54 eV at −3 and 17.63 eV at −4. By these runs those charges are never stable, and in a larger cell the defect may not keep them.", "At a charge of +3, where it isn't stable, the last carriers may be the band's own, which only so small a cell holds near the defect. The size correction reaches 2.3 eV in the first supercell, so the energy at a charge of +3 is less sure. The level (+2/+1) lies inside r²SCAN's own valence band, and would leave the gap if it moved with that edge to HSE06's. HSE06 often makes so wide a gap too narrow, by a few tenths of an eV or, in the widest, by over 2 eV, so levels may lie further from one edge or both than is given, and one just inside the true gap may be missed. The edges' error also passes into the formation energies of charged states, and of those with a shallow or localised carrier.", "The chemical potentials rest on energies at 0 K in r²SCAN, by our DFT code, of the elements, the host and any competing phases, each relaxed within its symmetry and searched for lower magnetic states in small cells. Those phases were picked from lists of known and predicted crystals by earlier calculations and learned potentials' estimates, so one may have been missed. Unmeasured cells that seem to be only the host with a little of the guest weren't counted."], "on HSE06": ["Our DFT code then relaxed the perfect cell and ten of the defect's structures in HSE06, on the same lattice. The perfect cell's atoms hardly moved. The valence-band top and the gap of 3.03 eV are HSE06's by our DFT code for the crystal's own cell, whose atoms were relaxed likewise, but on a k-mesh and with its symmetry kept. That hardly changed the gap.", "At each structure's end our DFT code searched for a lower electronic state, with the net spin free. The atoms were held in that search, so it can miss a state that is lower only once they have moved. For the states that count it found none more than 0.03 eV lower.", "With r²SCAN, VASP also relaxed the states that are stable or nearly so in a larger supercell, of 96 atoms whose images lie 13.4 Å apart, and corrected them likewise. That changed their energies by −0.04 eV at +2, −0.01 eV at +1 and 0.00 eV at 0. HSE06 wasn't run in that cell, and its energies at those charges are given the same changes. Any other charge takes the change of the nearest one that was repeated.", "As the Fermi level rises through the gap, the defect's charge goes from +2 to +1, then 0. (+2/+1) lies 0.13 eV above the valence-band top and 2.90 eV below the conduction-band bottom. (+1/0) lies 0.97 eV above the valence-band top and 2.07 eV below the conduction-band bottom. No negative state was found to be stable in the gap.", "Counting from the valence-band top, the study from r²SCAN's energies, in the same gap, has (+2/+1) at 0.28 eV; (+1/0) at 0.94 eV.", "At a charge of +2, with two unpaired electrons and 46% of the atoms' spin on one Pd, it has 4 S at 2.63 to 2.68 Å, 4 Zn at 2.66 Å and 2 Se at 2.69 Å. At a charge of +1, with one unpaired electron and 56% of the atoms' spin on one Pd, it has 4 Zn at 2.59 Å, 4 S at 2.63 to 2.92 Å and 2 Se at 2.68 Å. At a charge of 0, it has 3 S at 2.45 Å, 6 Zn at 2.58 to 2.94 Å and 1 Se at 2.71 Å.", "The defect's own relaxation in HSE06 gained 0.08 eV at +4, 0.04 eV at +3, 0.02 eV at +2, 0.02 eV at +1, 0.01 eV at 0, 0.01 eV at −1, 0.02 eV at −2, 0.02 eV at −3 and 0.03 eV at −4.", "At a charge of +1 the defect can capture an electron from the conduction-band bottom, which frees 2.07 eV. The atoms then rearrange, by 25.3 amu^½ Å in mass-weighted distance, and give 0.73 eV to phonons, so the emission peaks at 1.34 eV. Of that relaxation, 0.12 eV is the correction for the cell's size, mostly for the ions' polarisation beyond it. The motion and its forces are only those within the cell. An atom moves by 1.5 Å or more, even to the nearest copy of the final structure. Any error in HSE06's gap passes into these energies. So this capture's relaxation probably includes a step from one well to another, which one pair of parabolas doesn't describe, and no phonon energy, Huang–Rhys factor, barrier or width is given. This isn't the light of a transition within Pd's own d or f shells, which wasn't calculated. This hybrid's light, as it's calculated here, wasn't checked against measurement.", "At a charge of −4 at least one starting structure didn't settle, or moved atoms too far out for this cell, and is left out. Where Pd has a partly filled d or f shell, its levels are less sure, since its starting structures and spins come from semilocal functionals, and a hybrid too can misplace such a shell. That near the valence-band top, and at so high a charge, (+2/+1) may not lie in the gap at all, given the error of the correction for the cell's size.", "HSE06 often makes so wide a gap too narrow, by a few tenths of an eV or, in the widest, by over 2 eV, so levels may lie further from one edge or both than is given, and one just inside the true gap may be missed."], "on DD-RSH-CAM": ["Our DFT code then relaxed the perfect cell and ten of the defect's structures in DD-RSH-CAM, on the same lattice. The perfect cell's atoms hardly moved. The valence-band top and the gap of 3.71 eV are DD-RSH-CAM's by our DFT code for the crystal's own cell, whose atoms were relaxed likewise, but on a k-mesh and with its symmetry kept. That widened the gap by 0.01 eV. DD-RSH-CAM's share of exact exchange falls from 100% at short range to 18% at long range, which is the inverse of the crystal's electronic permittivity, and is half way between at 0.4 Å.", "At each structure's end our DFT code searched for a lower electronic state, with the net spin free. The atoms were held in that search, so it can miss a state that is lower only once they have moved. For the states that count it found none more than 0.03 eV lower.", "With r²SCAN, VASP also relaxed the states that are stable or nearly so in a larger supercell, of 96 atoms whose images lie 13.4 Å apart, and corrected them likewise. That changed their energies by −0.04 eV at +2, −0.01 eV at +1 and 0.00 eV at 0. DD-RSH-CAM wasn't run in that cell, and its energies at those charges are given the same changes. Any other charge takes the change of the nearest one that was repeated.", "As the Fermi level rises through the gap, the defect's charge goes from +2 to +1, then 0. (+2/+1) lies 0.46 eV above the valence-band top and 3.25 eV below the conduction-band bottom. (+1/0) lies 1.51 eV above the valence-band top and 2.20 eV below the conduction-band bottom. No negative state was found to be stable in the gap.", "Counting from the valence-band top, the study from r²SCAN's energies, in HSE06's gap of 3.0 eV, has (+2/+1) at 0.28 eV; (+1/0) at 0.94 eV. That puts (+2/+1) 2.75 eV and (+1/0) 2.09 eV below HSE06's conduction-band bottom.", "At a charge of +2, with two unpaired electrons and 52% of the atoms' spin on one Pd, it has 4 S at 2.63 to 2.66 Å, 4 Zn at 2.67 Å and 2 Se at 2.70 Å. At a charge of +1, with one unpaired electron and 63% of the atoms' spin on one Pd, it has 4 Zn at 2.60 Å, 4 S at 2.63 to 2.90 Å and 2 Se at 2.68 Å. At a charge of 0, it has 3 S at 2.45 Å, 6 Zn at 2.58 to 2.93 Å and 1 Se at 2.69 Å.", "The defect's own relaxation in DD-RSH-CAM gained 0.17 eV at +4, 0.09 eV at +3, 0.06 eV at +2, 0.03 eV at +1, 0.01 eV at 0, 0.03 eV at −1, 0.06 eV at −2, 0.05 eV at −3 and 0.09 eV at −4.", "At a charge of +1 the defect can capture an electron from the conduction-band bottom, which frees 2.20 eV. The atoms then rearrange, by 25.3 amu^½ Å in mass-weighted distance, and give 0.72 eV to phonons, so the emission peaks at 1.48 eV. Of that relaxation, 0.12 eV is the correction for the cell's size, mostly for the ions' polarisation beyond it. The motion and its forces are only those within the cell. An atom moves by 1.5 Å or more, even to the nearest copy of the final structure. Any error in DD-RSH-CAM's gap passes into these energies. So this capture's relaxation probably includes a step from one well to another, which one pair of parabolas doesn't describe, and no phonon energy, Huang–Rhys factor, barrier or width is given. This isn't the light of a transition within Pd's own d or f shells, which wasn't calculated. This hybrid's light, as it's calculated here, wasn't checked against measurement.", "At a charge of −4 at least one starting structure didn't settle, or moved atoms too far out for this cell, and is left out. Where Pd has a partly filled d or f shell, its levels are less sure, since its starting structures and spins come from semilocal functionals, and a hybrid too can misplace such a shell."]}, "run_times": ["HSE06 single point, with a search for lower states, in our DFT code, 2 runs (48 to 49 atoms): 94 to 119 s each on 8 vCPUs (AMD EPYC, Intel Xeon).", "HSE06 relaxation, with a search for lower states, in our DFT code, 12 runs (48 to 49 atoms): 167 to 519 s each on 8 vCPUs (AMD EPYC, Intel Xeon).", "HSE06 band edges of the host in our DFT code, 2 runs (8 atoms): 8 to 19 s each on 16 vCPUs (AMD EPYC, Intel Xeon).", "HSE06 relaxation of the host's own cell in our DFT code (8 atoms): 12 s on 8 vCPUs (AMD EPYC).", "DD-RSH-CAM single point, with a search for lower states, in our DFT code, 2 runs (48 to 49 atoms): 88 to 456 s each on 8 vCPUs (AMD EPYC, Intel Xeon).", "DD-RSH-CAM relaxation, with a search for lower states, in our DFT code, 12 runs (48 to 49 atoms): 274 to 1,717 s each on 8 vCPUs (AMD EPYC, Intel Xeon).", "DD-RSH-CAM band edges of the host in our DFT code, 2 runs (8 atoms): 13 to 25 s each on 16 vCPUs (AMD EPYC, Intel Xeon).", "DD-RSH-CAM relaxation of the host's own cell in our DFT code (8 atoms): 11 s on 8 vCPUs (AMD EPYC).", "HSE06 single point of a reference in our DFT code (1 atoms): 12 s on 8 vCPUs (AMD EPYC).", "r²SCAN single point, with a search for lower states, in our DFT code, 4 runs (48 to 49 atoms): 29 to 154 s each on 8 vCPUs (AMD EPYC, Intel Xeon).", "r²SCAN single point of a reference in our DFT code (1 atoms): 8 s on 8 vCPUs (Intel Xeon).", "G₀W₀ of the host in our DFT code (8 atoms): 8 s on 16 vCPUs (AMD EPYC).", "G₀W₀ of a doped supercell in our DFT code (49 atoms): 111 s on 16 vCPUs (Intel Xeon)."]}